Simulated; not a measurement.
{"formula": "La3YbCu2O8", "space_group": "P4mm", "property": "electric field gradients and quadrupole couplings", "method": {"name": "r²SCAN+U (U = 3 eV on Cu)", "program": "dft", "known_error": "In our tests on 74 crystals, none a known magnet or with a U, 83 quadrupole couplings lay typically 10% from the measured ones, but small ones can be far off, and in four salts with nearly degenerate d orbitals Fe's Mössbauer splittings were mostly 1.6 to 3 times too large."}, "notes": ["The gradients are for atoms at rest. Vzz is the tensor's principal value of largest size. A coupling is the size of eQVzz/h, for the isotope's tabulated quadrupole moment Q (Stone, IAEA, INDC(NDS)-0833, 2021). A site's number counts its element's sites in the structure's order.", "Spin–orbit coupling is left out, which can move the gradients at and beside Yb. In our tests it moved some heavy elements' by next to nothing, and Bi's in Bi₂Se₃ by over half.", "The gradients are those of the magnetic state, whose order, uneven filling of the orbitals or slight distortion can give a site a gradient or an asymmetry that the structure's symmetry forbids. Where it makes a site's atoms differ, the largest is given. An NQR line leaves out the hyperfine field of that order, which would split it.", "The remaining notes are on the crystal's structure and ground state.", "r²SCAN binds trivalent Yb too weakly, by about 0.6 eV for each Yb atom beyond its usual error, and divalent YbCl₂ by 0.4, in our tests against measurement. It also puts Yb's filled 4f levels too high, which narrows the gap of a compound of divalent Yb or closes it.", "Beside the open 4f shell of trivalent Ce, Eu or Yb, the gap in r²SCAN+U usually opens at the 4f levels, and was 4 to 8 times too narrow in our tests on five oxides.", "r²SCAN+U can choose the wrong magnetic order, or give one to a crystal that really has none."], "caution": "Some of these results are doubtful; see the notes after them.", "structure": {"cell": {"a": 3.947, "c": 12.324}, "sites": [["La", "1a", 0, 0, 0], ["La", "1a", 0, 0, 0.3048], ["La", "1b", 0.5, 0.5, 0.5153], ["Yb", "1b", 0.5, 0.5, 0.8053], ["Cu", "1a", 0, 0, 0.6727], ["Cu", "1b", 0.5, 0.5, 0.1528], ["O", "2c", 0.5, 0, 0.1526], ["O", "2c", 0.5, 0, 0.4101], ["O", "2c", 0.5, 0, 0.6688], ["O", "2c", 0.5, 0, 0.8948]], "relaxed_in": "r²SCAN+U (U = 3 eV on Cu)", "starting_structure": "a guess, made by putting other elements into another crystal's structure, and relaxing or resizing it with learned potentials"}, "values": {"sites": {"La1": {"Vzz_1e21_V_per_m2": -4.64, "asymmetry": 0.0, "isotope": "139La", "quadrupole_coupling_size_MHz": 23.1, "highest_NQR_line_MHz": 4.96}, "La2": {"Vzz_1e21_V_per_m2": -4.38, "asymmetry": 0.0, "isotope": "139La", "quadrupole_coupling_size_MHz": 21.8, "highest_NQR_line_MHz": 4.68}, "La3": {"Vzz_1e21_V_per_m2": -3.44, "asymmetry": 0.0, "isotope": "139La", "quadrupole_coupling_size_MHz": 17.1, "highest_NQR_line_MHz": 3.67}, "Yb": {"Vzz_1e21_V_per_m2": null}, "Cu1": {"Vzz_1e21_V_per_m2": -6.38, "asymmetry": 0.0, "Vzz_axis": "along c", "isotope": "63Cu", "quadrupole_coupling_size_MHz": 34.0, "highest_NQR_line_MHz": 17.0}, "Cu2": {"Vzz_1e21_V_per_m2": -4.72, "asymmetry": 0.0, "Vzz_axis": "along c", "isotope": "63Cu", "quadrupole_coupling_size_MHz": 25.1, "highest_NQR_line_MHz": 12.6}, "O1": {"Vzz_1e21_V_per_m2": 12.1, "asymmetry": 0.36, "isotope": "17O", "quadrupole_coupling_size_MHz": 7.5, "highest_NQR_line_MHz": 2.2}, "O2": {"Vzz_1e21_V_per_m2": 1.14, "asymmetry": 0.18, "isotope": "17O", "quadrupole_coupling_size_MHz": 0.705, "highest_NQR_line_MHz": 0.21}, "O3": {"Vzz_1e21_V_per_m2": 10.8, "asymmetry": 0.13, "isotope": "17O", "quadrupole_coupling_size_MHz": 6.7, "highest_NQR_line_MHz": 2.0}, "O4": {"Vzz_1e21_V_per_m2": 1.91, "asymmetry": 0.93, "isotope": "17O", "quadrupole_coupling_size_MHz": 1.18, "highest_NQR_line_MHz": 0.317}}}, "ground_state": {"method": "r²SCAN+U", "program": "dft", "energy_above_hull_meV_per_atom": 29, "magnetic_order": "antiferromagnetic"}, "notes_on_the_results": {"notes": ["In 10²¹ V/m², Vzz comes out as +11.9 (asymmetry 0.00) at Yb. That isn't given as a value, since the f shell may be partly filled, and this calculation can't be relied on for which of its orbitals are filled.", "By Löwdin's projections, Cu1's d orbitals hold 9.34 electrons, and dxy + dx²−y² − (dxz + dyz)/2 − dz² is −0.53, with z along the axis of Vzz; Cu2's d orbitals hold 9.35 electrons, and dxy + dx²−y² − (dxz + dyz)/2 − dz² is −0.51, with z along the axis of Vzz. These counts move charge from anions to cations, so they compare only between sites with like neighbours, and to about 0.03 electron. A positive imbalance makes Vzz more positive, but uneven p orbitals, which aren't counted, often outweigh it.", "Where the asymmetry is near 1, Vzz's sign and axis say little.", "The remaining notes are on the crystal's structure and ground state.", "The electrons with a U may settle in several states, and this is the lowest that a search found in this cell.", "A further run with spin–orbit coupling ended with markedly other moments than the ground state's, which may or may not be the coupling's doing."]}, "run_times": {"this_property": ["r²SCAN+U single point with electric field gradients (28 atoms, 100 k-points, spin-polarised): 12 min on 16 vCPUs (Intel Xeon).", "r²SCAN+U single point (28 atoms, 100 k-points, spin-polarised): 9.9 min on 16 vCPUs (Intel Xeon).", "Together these used 5.9 vCPU-hours."]}}